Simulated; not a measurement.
{"formula": "Ba5Ta4O15", "space_group": "P-3m1", "property": "effective masses", "method": {"name": "r²SCAN without spin–orbit coupling or phonons, as the bare bands' conductivity masses, averaged over each edge's carriers at 300 K", "program": "The DFT code and BoltzTraP2 26.3.1"}, "notes": ["A carrier's mass is the harmonic mean over directions.", "The distance to the next band is the least at one k-point, among the states within 0.1 eV of the edge.", "A density-of-states mass gives the effective density of states at 300 K, and can lie under the conductivity mass where a band isn't parabolic.", "Spin–orbit coupling on its heavy atoms can change the masses markedly.", "The remaining notes are on the crystal's structure and ground state.", "In a wide-gap oxide of Ti, V, Nb, Ta, Mo or W, the gap in r²SCAN is typically 0 to 15% below the measured edge of absorption, by our tests.", "With spin–orbit coupling a gap in r²SCAN is usually too narrow, so it needn't be nearer the real one than the gap without."], "caution": "Some of these results are doubtful; see the notes after them.", "values": {"electron_mass_mₑ": 1.4, "electron_masses_by_direction_mₑ": {"in the ab plane": 0.93, "along c": 25}, "electron_density_of_states_mass_mₑ": 1.7, "effective_density_of_conduction_states_at_300_K_per_cm3": 5.4e+19, "conduction_bottom_at": "Γ", "distance_to_the_next_conduction_band_eV": 0.04, "hole_mass_mₑ": 3.4, "hole_masses_by_direction_mₑ": {"in the ab plane": 2.6, "along c": 8.8}, "hole_density_of_states_mass_mₑ": 2.9, "effective_density_of_valence_states_at_300_K_per_cm3": 1.2e+20, "valence_top_at": "A", "distance_to_the_next_valence_band_eV": 0.01}, "structure": {"cell": {"a": 5.8, "c": 11.849}, "sites": [["Ba", "1a", 0, 0, 0], ["Ba", "2d", "1/3", "2/3", 0.2114], ["Ba", "2d", "1/3", "2/3", 0.5679], ["Ta", "2c", 0, 0, 0.3137], ["Ta", "2d", "1/3", "2/3", 0.8962], ["O", "3e", 0.5, 0, 0], ["O", "6i", 0.1633, 0.8367, 0.3859], ["O", "6i", 0.1689, 0.8311, 0.8093]], "relaxed_in": "r²SCAN", "starting_structure": "a measured one from the Crystallography Open Database"}, "ground_state": {"method": "r²SCAN", "program": "dft", "energy_above_hull_meV_per_atom": 0, "magnetic_order": "none"}, "notes_on_the_results": {"on_the_method": {"known_error": "We have no test on bands as narrow as its holes', whose masses depend strongly on the functional, and whose real carriers often hop as small polarons, while in our tests the electrons' masses of 12 semiconductors were 8% off HSE06's."}}, "run_times": {"this_property": ["r²SCAN single point with band energies, 5 runs (24 atoms, 36 k-points): from 10 s (bands at 28 k-points) to 50 s (bands at 320 k-points) on 16 vCPUs, summing to 2.5 min.", "BoltzTraP2, band interpolation and Boltzmann transport (24 atoms, 12 bands, 271 irreducible k-points): 6 s on 4 vCPUs (AMD EPYC).", "Together these used 40 vCPU-minutes."]}}